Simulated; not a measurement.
{"formula": "Cu3VTe4", "space_group": "P-43m", "property": "surface energy and band edges", "of": {"face": "(1 0 0)", "terminations": ["Cu, with 2 Te at 1.44 Å beneath it as cut", "2 Te, with Cu2V at 1.48 Å beneath it as cut"]}, "method": {"name": "r²SCAN+rVV10 on a slab", "program": "dft"}, "notes": ["The cut breaks 5.9 Cu–Te (2.54 Å) and 2.9 Cu–V (2.92 Å) bonds per nm², for the two new faces together.", "The Cu–V pairs were taken for bonds by their distances alone. Here those atoms are at most weakly bonded to each other, so those pairs are better read as contacts.", "The slab's two sides differ, so its energy and stress are their means, and any pair of numbers is in the order of the terminations.", "The slab is bare and stoichiometric. A learned potential (PET-OMat) chose its cut.", "The values leave out spin–orbit coupling.", "The remaining notes are on the crystal's structure and ground state.", "r²SCAN+rVV10 puts Cu's and Ag's filled d levels too high, so such a compound's gap is typically 0.6 to 1.1 eV too narrow, and can close."], "caution": "Some of these results are doubtful; see the notes after them.", "values": {"mean_surface_energy_J_per_m2": null, "ionisation_energy_eV": null, "electron_affinity_eV": null}, "structure": {"cell": {"a": 5.846}, "sites": [["Cu", "3c", 0, 0.5, 0.5], ["V", "1b", 0.5, 0.5, 0.5], ["Te", "4e", 0.2467, 0.2467, 0.2467]], "relaxed_in": "r²SCAN+rVV10", "starting_structure": "a calculated one from the Materials Project", "slab": {"atoms": 32, "thickness_A": 23.4, "surface_cell": {"a": 5.85, "b": 5.85, "gamma": 90.0}}}, "ground_state": {"method": "r²SCAN+rVV10", "program": "dft", "energy_above_hull_meV_per_atom": 0, "magnetic_order": "none"}, "notes_on_the_results": {"notes": ["As cut, the slab has an electric field inside, from a polar cut or from charge that passes between its sides, and it wasn't relaxed. Another termination of this face needn't have one. Such a field tilts a slab's levels, and makes its energy depend on its thickness. So its figures are unreliable, and none is given as a value."], "on_the_method": {"known_error": "None applies, since it gives no value."}}, "run_times": {"this_property": ["The learned potential PET-OMat, first guess at the structure, which DFT may not use (8 atoms): 7 s on 4 vCPUs (AMD EPYC).", "The learned potential PET-OMat, screening and relaxations of candidate slabs, 3 runs (at most 128 atoms): from 56 s (1 face) to 3.8 min (8 faces) on 16 vCPUs (AMD EPYC), summing to 6.2 min.", "r²SCAN+rVV10 single point, 9 runs (cell with vacuum): from 34 s (48 atoms, 16 k-points) to 95 s (48 atoms, 49 k-points) on 16 vCPUs (AMD EPYC), summing to 9.2 min.", "r²SCAN+rVV10 single point, 9 runs: from 14 s (8 atoms, 150 k-points) to 2.0 min (8 atoms, 980 k-points) on 4 vCPUs, summing to 7.2 min.", "r²SCAN+rVV10 single point (48 atoms, 16 k-points, cell with vacuum): 4 s on one H100 GPU.", "r²SCAN+rVV10 relaxation in a fixed cell (48 atoms, 9 k-points, cell with vacuum, 4 steps): 4 s on one H100 GPU.", "r²SCAN+rVV10 relaxation in a fixed cell, 6 runs (cell with vacuum): from 21 s (32 atoms, 9 k-points, 5 steps) to 1.8 min (40 atoms, 12 k-points, 4 steps) on 16 vCPUs, summing to 5.5 min.", "r²SCAN+rVV10 single point with band energies, 3 runs (cell with vacuum): from 89 s (64 atoms, 16 k-points, bands at 10 k-points) to 2.2 min (40 atoms, 20 k-points, bands at 29 k-points) on 16 vCPUs (AMD EPYC), summing to 5.6 min.", "r²SCAN+rVV10 single point with band energies (8 atoms, 5×5×5 k-mesh, bands at 1 k-point): 10 s on 4 vCPUs (AMD EPYC).", "HSE06 single point with band energies (8 atoms, 5×5×5 k-mesh, bands at 4 k-points): 28 s on 16 vCPUs (AMD EPYC).", "HSE06 single point, 4 runs: from 19 s (8 atoms, 5×5×5 k-mesh) to 75 min (48 atoms, 4 k-points, cell with vacuum) on 16 vCPUs (AMD EPYC), summing to 2.1 h.", "Together these used 41 vCPU-hours and 8 s of an H100.", "These runs were for 4 cuts of its faces together."]}}